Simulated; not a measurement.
{"formula": "Ni2VSn", "space_group": "C2/m", "property": "surface energy and work function", "of": {"face": "(1 0 0)", "termination": "half a plane of Sn, with Ni at 0.89 Å beneath it as cut"}, "method": {"name": "r²SCAN on a slab", "program": "dft", "known_error": "In our r²SCAN tests on four faces of Fe and Ni, work functions were 0.25 to 1.0 eV too low, and Fe's mean surface energy matched measurement; other magnets' are untested."}, "notes": ["The slab was started in the crystal's magnetic order, and no other was tried at the face.", "The surface stress is rough: in our test on one face of a metal, it went from 0.8 to 1.9 N/m with the mesh and the thickness.", "The moments are sizes, for each element's outermost atoms, however deep those lie. Each is within a sphere whose radius is about 0.4 of its atom's shortest bond, so a change in that bond at the face changes the value by that alone.", "The cut leaves half of one plane on each side, and a face that ends in a whole plane can have very different values.", "The cut breaks 25.5 Ni–Sn (2.61 to 2.62 Å), 19.2 V–Sn (2.94 to 3.15 Å), 12.8 Ni–Ni (2.97 Å) and 12.8 Ni–V (2.64 Å) bonds per nm², for the two new faces together.", "The slab is bare and stoichiometric. A learned potential (PET-OMat) chose its cut and starting positions, from which r²SCAN relaxed it. A reconstruction may have been missed, and no other thickness was tried.", "The values leave out spin–orbit coupling.", "The remaining notes are on the crystal's structure and ground state.", "r²SCAN can give a metal moments that are too large, or that the real one lacks, and can choose the wrong order."], "caution": "Some of these results are doubtful; see the notes after them.", "values": {"surface_energy_J_per_m2": 1.65, "work_function_eV": 4.81, "tensile_surface_stress_averaged_over_directions_N_per_m": 3.6, "outer_atoms_move_out_from_slab_middle_A": {"Sn": -0.16}, "moment_within_spheres_of_topmost_atoms_μB": {"V": 1.4}, "their_moment_within_spheres_in_the_crystal_μB": {"V": 1.59}}, "structure": {"cell": {"a": 7.55, "b": 4.149, "c": 7.574, "beta": 113.27}, "sites": [["Ni", "4i", 0.1224, 0, 0.3716], ["Ni", "4i", 0.3746, 0, 0.1251], ["V", "4i", 0.2513, 0, 0.7503], ["Sn", "2a", 0, 0, 0], ["Sn", "2d", 0, 0.5, 0.5]], "relaxed_in": "r²SCAN", "starting_structure": "a measured one from the Crystallography Open Database", "slab": {"atoms": 32, "thickness_A": 13.9, "surface_cell": {"a": 4.15, "b": 7.55, "gamma": 90.0}}}, "ground_state": {"method": "r²SCAN", "program": "dft", "energy_above_hull_meV_per_atom": 84, "magnetic_order": "antiferromagnetic"}, "notes_on_the_results": {"notes": ["Another cut of this face gives 1.71 J/m², as the mean of its two sides.", "Another cut of this face, which the learned potential puts about as low or lower, wasn't calculated to the end or failed a check.", "The remaining notes are on the crystal's structure and ground state.", "The crystal's structure is within 0.1 Å of space group I4/mmm.", "The crystal's relaxation began in space group Fm-3m with 4 atoms in the primitive cell, and didn't keep that symmetry."]}, "run_times": {"this_property": ["The learned potential PET-OMat, first guess at the structure, which DFT may not use (16 atoms): 8 s on 4 vCPUs (AMD EPYC).", "The learned potential PET-OMat, screening and relaxations of candidate slabs, 3 runs (at most 96 atoms): from 57 s (1 face) to 3.5 min (9 faces) on 16 vCPUs, summing to 5.7 min.", "r²SCAN relaxation in a fixed cell, 6 runs (spin-polarised, cell with vacuum): from 84 s (32 atoms, 45 k-points, 5 steps) to 14 min (64 atoms, 27 k-points, 15 steps) on 16 vCPUs (AMD EPYC), summing to 37 min.", "r²SCAN single point, 9 runs (spin-polarised): from 2.1 min (32 atoms, 112 k-points, cell with vacuum) to 7.2 min (64 atoms, 56 k-points, cell with vacuum) on 16 vCPUs (AMD EPYC), summing to 34 min.", "Together these used 20 vCPU-hours.", "These runs were for 6 cuts of its faces together."]}}